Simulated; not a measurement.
{"formula": "EuPt2H6", "space_group": "P4/mmm", "property": "Bader charges", "method": {"name": "r²SCAN, with Bader's analysis of the density", "program": "our DFT code", "known_error": "In our tests on over 100 crystals, our DFT code's and VASP's mean charges of an element differed by 0.01 e in the median, and by about 0.3 e at most, in perchlorates, where our DFT code's match a calculation with all the electrons."}, "notes": ["Sites are numbered by element in the order of the structure's list, and are given only where an element's atoms differ by 0.05 e or more.", "A Bader charge is not an oxidation state: in a salt it's usually smaller, and in an alloy it also counts how the atoms share the space.", "Our own script averages the atoms' charges, and gives any maximum of the density on a bond between two like atoms of a non-metal or metalloid to those atoms.", "Electrons between the atoms, as in an electride, count as an atom's unless the density has a maximum there.", "The values leave out spin–orbit coupling.", "The remaining notes are on the crystal's structure and ground state.", "r²SCAN puts Eu's filled 4f levels too high, which narrows the gap of a compound of divalent Eu or closes it, and its volume can be 5% too small.", "r²SCAN can choose the wrong magnetic order in a metal."], "values": {"mean_charges_e": {"Eu": 1.52, "Pt": -0.24, "H": -0.17}, "charges_of_unlike_sites_e": {"H1": -0.25, "H2": -0.09, "H3": -0.18}, "mean_basin_volumes_Å3": {"Eu": 17.0, "Pt": 22.5, "H": 5.4}}, "structure": {"cell": {"a": 3.666, "c": 7.076}, "sites": [["Eu", "1a", 0, 0, 0], ["Pt", "2h", 0.5, 0.5, 0.2579], ["H", "1c", 0.5, 0.5, 0], ["H", "1d", 0.5, 0.5, 0.5], ["H", "4i", 0, 0.5, 0.2646]], "relaxed_in": "r²SCAN", "starting_structure": "a calculated one, made by putting other elements into a structure from the Materials Project or the Crystallography Open Database and relaxing it with the learned potential PET-OMat"}, "ground_state": {"method": "r²SCAN", "program": "our DFT code", "energy_above_hull_meV_per_atom": 61, "magnetic_order": "antiferromagnetic"}, "notes_on_the_results": {"notes": ["The remaining notes are on the crystal's structure and ground state.", "Spin–orbit coupling takes the ground state's density of states at the Fermi level from 0.27 to 0.34 per eV per atom."]}, "run_times": {"this_property": ["Our DFT code, r²SCAN single point with Bader charges (18 atoms, 512 k-points, spin-polarised): 16 s on 16 vCPUs (AMD EPYC)."]}}